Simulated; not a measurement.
{"formula": "C14H20N4S", "space_group": "P2_1", "property": "refractive index and optical absorption", "method": {"name": "r²SCAN+rVV10 by independent particles, moved to HSE06's gap, without excitons, local fields, phonons or spin–orbit coupling", "program": "dft", "known_error": "In our tests on three crystals of molecules or rare-gas atoms the refractive index was 6 to 9% too high, partly because their relaxed cells are denser than the measured ones."}, "notes": ["Local fields, which are strong in a molecule or a molecular ion, would lower the index most along its bonds, and can halve the birefringence.", "The onsets rest on HSE06's gap, which is too narrow in such crystals, and leave out excitons, which lower a real edge and so take back much of that error, or reverse it. In our two tests, that gap lay 0.3 and 0.4 eV above the measured edge of absorption.", "Coordinates of k are in the reciprocal axes of the conventional cell.", "The remaining notes are on the crystal's structure and ground state.", "In a crystal of molecules, the gap in r²SCAN+rVV10 was typically 35 to 45% narrower than by G₀W₀ in our tests."], "structure": {"cell": {"a": 8.355, "b": 4.691, "c": 17.418, "beta": 92.07}, "sites": [["C", "2a", 0.0096, -0.0186, 0.3475], ["C", "2a", 0.0683, 0.0995, 0.425], ["C", "2a", 0.081, 0.2748, 0.236], ["C", "2a", 0.1465, 0.6509, 0.9752], ["C", "2a", 0.2387, 0, 0.4453], ["C", "2a", 0.24, 0.2254, 0.8105], ["C", "2a", 0.2583, 0.4359, 0.8718], ["C", "2a", 0.2795, 0.8271, 0.988], ["C", "2a", 0.2811, 0.9677, 0.3027], ["C", "2a", 0.3, 0.1159, 0.5225], ["C", "2a", 0.3472, 0.0803, 0.3798], ["C", "2a", 0.3647, 0.1757, 0.7536], ["C", "2a", 0.3969, 0.6006, 0.8804], ["C", "2a", 0.4066, 0.7995, 0.9395], ["H", "2a", 0.0135, 0.5363, 0.5305], ["H", "2a", 0.008, 0.7476, 0.349], ["H", "2a", 0.0198, 0.1285, 0.8476], ["H", "2a", 0.0457, 0.6651, 0.0127], ["H", "2a", 0.0665, 0.3331, 0.4219], ["H", "2a", 0.1102, 0.5558, 0.6681], ["H", "2a", 0.2239, 0.0489, 0.569], ["H", "2a", 0.2364, 0.7656, 0.4487], ["H", "2a", 0.2802, 0.7341, 0.3025], ["H", "2a", 0.2806, 0.978, 0.0352], ["H", "2a", 0.3018, 0.3493, 0.5219], ["H", "2a", 0.3284, 0.0047, 0.7146], ["H", "2a", 0.3519, 0.0386, 0.2552], ["H", "2a", 0.3573, 0.3135, 0.3767], ["H", "2a", 0.3832, 0.3703, 0.7204], ["H", "2a", 0.422, 0.0425, 0.5363], ["H", "2a", 0.4681, -0.0037, 0.391], ["H", "2a", 0.4797, 0.1208, 0.782], ["H", "2a", 0.4965, 0.5759, 0.8429], ["H", "2a", 0.5133, 0.9296, 0.9471], ["N", "2a", 0.068, 0.8829, 0.7559], ["N", "2a", 0.1062, 0.082, 0.8076], ["N", "2a", 0.1184, 0.0663, 0.288], ["N", "2a", 0.1354, 0.4604, 0.919], ["S", "2a", 0.21, 0.3847, 0.1683]], "relaxed_in": "r²SCAN+rVV10", "starting_structure": "a measured one from the Crystallography Open Database"}, "values": {"refractive_index_at_long_wavelengths": 1.88, "electronic_permittivity": 3.53, "refractive_index_at_589_nm": 2.04, "refractive_index_at_589_nm_by_polarisation": {"at 28° from c": 1.89, "along b": 2.09, "at 30° from a": 2.13}, "birefringence_at_long_wavelengths": 0.106, "birefringence_at_589_nm": 0.245, "abbe_number": 4.4, "onset_of_direct_absorption_at_1_per_μm_eV": 2.87, "onset_above_band_gap_eV": 0.03, "onset_of_direct_absorption_at_10_per_μm_eV": 2.89, "direct_absorption_at_589_nm_per_μm": 0, "efficiency_of_an_ideal_solar_cell_0.5_μm_thick_by_direct_absorption_percent": 5.3}, "ground_state": {"method": "r²SCAN+rVV10", "program": "dft", "energy_above_hull_meV_per_atom": 169, "magnetic_order": "none"}, "notes_on_the_results": {"notes": ["Every transition is moved up by 0.69 eV, which makes the least direct gap 2.87 eV, as in HSE06. The band gap in HSE06 is 2.84 eV, and without phonons nothing is absorbed between the two.", "The transition across r²SCAN+rVV10's least direct gap, at a point near k = (0.33, 0, 0), is weak: its Kane energy 2|p|²/m is 0.35 eV, as a mean over polarisations. That is summed over the 2 transitions within about 0.03 eV of the lowest. The first transition at that point whose mean Kane energy is 1 eV or more lies 0.36 eV higher. But absorption is strong just above that gap, so the transition across the least direct gap doesn't describe the edge.", "The polarisations' onsets lie close together: their spread, from where one reaches 1 per μm to where all do, is 0.03 eV.", "Up to 10 eV, the mean ε₂, smoothed by 0.1 eV, has 6 peaks, of which the lowest in energy and the most prominent are 5.2 at 3.1 eV, 2.3 at 5.4 eV, 2.0 at 6.2 eV and 1.8 at 9.1 eV.", "Sunlight (AM1.5G) offers 2.8 mA/cm² above the band gap of 2.84 eV, of which a film 500 nm thick on a mirror, with no reflection at its front, absorbs 2.3. With only the radiative loss of a perfect absorber with that gap, a film's efficiency would be 5.3%."]}, "run_times": {"this_property": ["HSE06 single point with band energies (78 atoms, 18 k-points, bands at 10 k-points): 2.5 min on 32 vCPUs (Intel Xeon).", "r²SCAN+rVV10 single point with independent-particle optics (78 atoms, 24 k-points, 277 bands, k·p interpolation between the k-points): 60 s on 16 vCPUs (AMD EPYC).", "r²SCAN+rVV10 single point with independent-particle optics (78 atoms, 24 k-points, 1 k-point for the optics, 98 empty bands): 60 s on 16 vCPUs (Intel Xeon).", "Together these used 1.9 vCPU-hours."]}}